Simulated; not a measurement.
{"formula": "Cr5Te6Se2", "space_group": "C2/m", "property": "electric field gradients and quadrupole couplings", "method": {"name": "r²SCAN", "program": "dft", "known_error": "In our tests on 74 crystals, none a known magnet or with a U, 83 quadrupole couplings lay typically 10% from the measured ones, but small ones can be far off, and in four salts with nearly degenerate d orbitals Fe's Mössbauer splittings were mostly 1.6 to 3 times too large."}, "notes": ["The gradients are for atoms at rest. Vzz is the tensor's principal value of largest size. A coupling is the size of eQVzz/h, for the isotope's tabulated quadrupole moment Q (Stone, IAEA, INDC(NDS)-0833, 2021). A site's number counts its element's sites in the structure's order.", "Spin–orbit coupling is left out, which can move the gradients at and beside Te. In our tests it moved some heavy elements' by next to nothing, and Bi's in Bi₂Se₃ by over half.", "The gradients are those of the magnetic state, whose order, uneven filling of the orbitals or slight distortion can give a site a gradient or an asymmetry that the structure's symmetry forbids. Where it makes a site's atoms differ, the largest is given. An NQR line leaves out the hyperfine field of that order, which would split it.", "The remaining notes are on the crystal's structure and ground state.", "Without a U, r²SCAN can turn an insulating sulfide or selenide with moments into a metal, as r²SCAN did GaV₄S₈ in our tests, though most such metals had no gap in HSE06 either.", "r²SCAN can give a metal moments that are too large, or that the real one lacks, and can choose the wrong order.", "r²SCAN's large moments on Cr made several metals' volumes over 5% too large in our tests."], "caution": "Some of these results are doubtful; see the notes after them.", "structure": {"cell": {"a": 12.368, "b": 7.804, "c": 8.989, "beta": 131.72}, "sites": [["Cr", "2a", 0, 0, 0], ["Cr", "4h", 0, 0.2785, 0.5], ["Cr", "4i", 0.2717, 0, 0.0211], ["Te", "4i", 0.0225, 0, 0.3238], ["Te", "8j", 0.2097, 0.2484, 0.1729], ["Se", "4i", 0.4696, 0, 0.6678]], "relaxed_in": "r²SCAN", "starting_structure": "a calculated one from the Open Quantum Materials Database"}, "values": {"sites": {"Cr1": {"Vzz_1e21_V_per_m2": -0.89, "asymmetry": 0.2, "Vzz_axis": "at 58° to its shortest bond (to Te)", "isotope": "53Cr", "quadrupole_coupling_size_MHz": 3.24, "highest_NQR_line_MHz": 1.63}, "Cr2": {"Vzz_1e21_V_per_m2": 1.1, "asymmetry": 0.83, "Vzz_axis": "at 76° to its shortest bond (to Se)", "isotope": "53Cr", "quadrupole_coupling_size_MHz": 3.98, "highest_NQR_line_MHz": 2.21}, "Cr3": {"Vzz_1e21_V_per_m2": -1.16, "asymmetry": 0.17, "Vzz_axis": "towards a neighbouring Se", "isotope": "53Cr", "quadrupole_coupling_size_MHz": 4.2, "highest_NQR_line_MHz": 2.11}, "Te1": {"Vzz_1e21_V_per_m2": 11.4, "asymmetry": 0.07}, "Te2": {"Vzz_1e21_V_per_m2": 10.3, "asymmetry": 0.27}, "Se": {"Vzz_1e21_V_per_m2": -3.33, "asymmetry": 0.75}}}, "ground_state": {"method": "r²SCAN", "program": "dft", "energy_above_hull_meV_per_atom": 10, "magnetic_order": "ferromagnetic"}, "notes_on_the_results": {"notes": ["At Cr1, a coarser mesh of k-points changes the gradient by 6%.", "By Löwdin's projections, Cr1's d orbitals hold 4.92 electrons, and dxy + dx²−y² − (dxz + dyz)/2 − dz² is −0.06, with z along the axis of Vzz; Cr2's d orbitals hold 4.83 electrons, and dxy + dx²−y² − (dxz + dyz)/2 − dz² is 0.00, with z along the axis of Vzz; Cr3's d orbitals hold 4.87 electrons, and dxy + dx²−y² − (dxz + dyz)/2 − dz² is +0.03, with z along the axis of Vzz. These counts move charge from anions to cations, so they compare only between sites with like neighbours, and to about 0.03 electron. A positive imbalance makes Vzz more positive, but uneven p orbitals, which aren't counted, often outweigh it.", "At Te1, Te2 and Se, a coarser mesh of k-points may change the gradient by up to a quarter, or by 0.04 × 10²¹ V/m² where it is small.", "Where the asymmetry is near 1, Vzz's sign and axis say little."]}, "run_times": {"this_property": ["r²SCAN single point with electric field gradients, 2 runs (13 atoms, spin-polarised): 71 s (294 k-points) and 1.9 min (576 k-points) on 16 vCPUs (AMD EPYC).", "r²SCAN single point (13 atoms, 288 k-points, spin-polarised): 94 s on 16 vCPUs (AMD EPYC).", "Together these used 75 vCPU-minutes."]}}